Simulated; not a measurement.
{"formula": "Ge2SbS3", "space_group": "P2_1/m", "property": "Bader charges", "method": {"name": "r²SCAN+rVV10, with Bader's analysis of the density", "program": "our DFT code", "known_error": "In our tests on over 100 crystals, our DFT code's and VASP's mean charges of an element differed by 0.01 e in the median, and by about 0.3 e at most, in perchlorates, where our DFT code's match a calculation with all the electrons."}, "notes": ["Sites are numbered by element in the order of the structure's list, and are given only where an element's atoms differ by 0.05 e or more.", "A Bader charge is not an oxidation state: in a salt it's usually smaller, and in an alloy it also counts how the atoms share the space.", "Our own script averages the atoms' charges, and gives any maximum of the density on a bond between two like atoms of a non-metal or metalloid to those atoms.", "Electrons between the atoms, as in an electride, count as an atom's unless the density has a maximum there.", "The values leave out spin–orbit coupling."], "values": {"mean_charges_e": {"Ge": 0.79, "Sb": 0.74, "S": -0.78}, "charges_of_unlike_sites_e": {"S1": -0.72, "S2": -0.82, "S3": -0.79}, "mean_basin_volumes_Å3": {"Ge": 16.8, "Sb": 25.2, "S": 27.2}}, "structure": {"cell": {"a": 7.527, "b": 3.557, "c": 10.541, "beta": 89.38}, "sites": [["Ge", "2e", 0.0119, 0.25, 0.3651], ["Ge", "2e", 0.3509, 0.25, 0.0454], ["Sb", "2e", 0.2534, 0.25, 0.7843], ["S", "2e", 0.522, 0.25, 0.2599], ["S", "2e", 0.8292, 0.25, 0.8974], ["S", "2e", 0.8137, 0.25, 0.5449]], "relaxed_in": "r²SCAN+rVV10", "starting_structure": "a calculated one from the Alexandria database"}, "ground_state": {"method": "r²SCAN+rVV10", "program": "our DFT code", "energy_above_hull_meV_per_atom": 120, "magnetic_order": "none"}, "run_times": {"this_property": ["Our DFT code, r²SCAN+rVV10 single point with Bader charges (12 atoms, 330 k-points): 13 s on 16 vCPUs (AMD EPYC)."]}}